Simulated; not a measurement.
{"formula": "CaNb4O6", "space_group": "P4/mmm", "property": "relaxed structure and formation energy", "method": {"name": "r²SCAN", "program": "dft", "known_error": "On oxides and halides in our tests, it missed measured formation enthalpies by 0.07 eV per atom and volumes by 1% on average. Its competing phases and elements may have used any of our builds. Put on one zero, their energies agreed within 0.13 meV per atom in nine of ten, but about one magnetic run in fifty ended in another state."}, "notes": ["A learned potential took the relaxation's first steps, and DFT finished it. No distortion of lower symmetry was looked for, except any that an order of spins or orbitals brings, so the crystal may be unstable against one.", "The hull is built from a list of measured and predicted phases of these elements, in the same method. Most of those were relaxed by a learned potential and then loosely by DFT, which in a few left the potential's cell as it was.", "In our tests the cohesive energies of 22 transition metals missed by 0.4 eV per atom on average, and a compound carries its elements' errors in proportion.", "The states at the Fermi level are averaged over about 0.1 eV.", "A label such as Nb1 counts that element's sites, in the structure's order.", "The formation energy is relative to fcc Ca, bcc Nb and O₂ molecules.", "Our list of phases has no other structure of this formula, so none was compared."], "values": {"formation_energy_eV_per_atom": -2.576, "energy_above_hull_meV_per_atom": 94, "cohesive_energy_eV_per_atom": 6.65, "band_gap_eV": 0.0, "states_at_fermi_level_per_eV_per_atom": 0.2, "unenhanced_sommerfeld_coefficient_mJ_per_K2_per_mol_of_atoms": 0.48, "density_g_per_cm3": 6.07, "volume_Å3_per_atom": 12.62, "magnetic_order": "none", "dimensions_of_bonding": 3, "is_polar": false, "nearest_neighbours_Å": {"Nb–O": 2.0, "Ca–O": 2.79}, "neighbours": {"Ca": "12 O (8 at 2.79 and 4 at 2.94 Å) [CaO₁₂ cuboctahedron]", "Nb1": "4 O (2 at 2.08 and 2 at 2.14 Å) and 8 Nb (4 at 2.89 and 4 at 2.94 Å)", "Nb2": "5 O (1 at 2.00 and 4 at 2.09 Å) and 4 Nb at 2.89 Å [NbO₅ square pyramid]", "O1": "4 Nb at 2.08 Å", "O2": "2 Nb at 2.00 Å (180° apart) and 4 Ca at 2.94 Å", "O3": "3 Nb (2 at 2.09 and 1 at 2.14 Å) and 2 Ca at 2.79 Å"}, "shortest_distances_of_other_pairs_Å": {"Ca–Nb": 3.56}, "lowest_mixture_of_other_formulas": [{"formula": "CaNb2O4", "space_group": "Pbcm", "share_of_atoms": 0.636, "formation_energy_eV_per_atom": -2.928, "structure_is_from": "the Materials Project"}, {"formula": "NbO", "space_group": "Pm-3m", "share_of_atoms": 0.364, "formation_energy_eV_per_atom": -2.218, "structure_is_from": "the Materials Project"}], "energy_above_that_mixture_meV_per_atom": 94}, "structure": {"cell": {"a": 4.164, "c": 8.003}, "sites": [["Ca", "1a", 0, 0, 0], ["Nb", "2e", 0, 0.5, 0.5], ["Nb", "2h", 0.5, 0.5, 0.2498], ["O", "1b", 0, 0, 0.5], ["O", "1c", 0.5, 0.5, 0], ["O", "4i", 0, 0.5, 0.2327]], "relaxed_in": "r²SCAN", "before_relaxation": {"source": "a calculated one from the Alexandria database", "space_group": "P4/mmm", "cell": {"a": 4.21, "c": 8.109}, "sites": [["Ca", "1a", 0, 0, 0], ["Nb", "2e", 0, 0.5, 0.5], ["Nb", "2h", 0.5, 0.5, 0.25], ["O", "1b", 0, 0, 0.5], ["O", "1c", 0.5, 0.5, 0], ["O", "4i", 0, 0.5, 0.2335]]}}, "notes_on_the_results": {"notes": ["Through its 12 O, Ca shares faces with 4 Ca and 8 Nb, and corners with 4 Ca and 8 Nb. Through its 4 O, Nb1 shares corners with 4 Ca and 10 Nb (Nb–O–Nb 86 to 180°). Through its 5 O, Nb2 shares faces with 4 Ca, and corners with 9 Nb (Nb–O–Nb 86 to 180°).", "The relaxed crystal is itself among the listed phases, one built by analogy with a form of BaNb₄O₆.", "No lower state came from starting with parallel or opposed spins. The first, coarse run had moments, which died in the relaxation."]}, "run_times": {"relaxation_and_ground_state": ["The learned potential PET-MAD, first guess at the structure, which DFT may not use (11 atoms): 24 s on 4 vCPUs (AMD EPYC).", "r²SCAN single point, 14 runs: from 3 s (11 atoms, 150 k-points, light settings) to 15 s (22 atoms, 75 k-points, spin-polarised, light settings) on 4 vCPUs, summing to 2.3 min.", "r²SCAN single point, 3 runs (22 atoms, 64 k-points, spin-polarised, light settings): 5 to 6 s each on 16 vCPUs, summing to 16 s.", "r²SCAN relaxation, 2 runs (11 atoms, 294 k-points, spin-polarised, 5 steps): 14 to 23 s each on 4 vCPUs.", "r²SCAN single point with band energies (11 atoms, 384 k-points, bands at 160 k-points): 14 s on 4 vCPUs (Intel Xeon 6975P-C).", "Together these used 18 vCPU-minutes."]}}